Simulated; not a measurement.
{"formula": "Y5IrS4", "space_group": "I4/mmm", "property": "band gap", "method": {"name": "HSE06, without phonons or spin–orbit coupling, but for the values that name the coupling", "program": "dft", "known_error": "In our tests HSE06 closed several narrow gaps, of up to 0.3 eV, and an optical one of 0.75 eV. A zero can also be false where the real crystal has a lower symmetry."}, "notes": ["The calculation keeps the crystal's symmetry, so it could miss a gap that needs orbitals or charges to order, or atoms to pair."], "values": {"band_gap_eV": 0.0, "band_gap_with_spin_orbit_eV": 0.0}, "structure": {"cell": {"a": 3.939, "c": 28.127}, "sites": [["Y", "2a", 0, 0, 0], ["Y", "4e", 0, 0, 0.2039], ["Y", "4e", 0, 0, 0.4032], ["Ir", "2b", 0, 0, 0.5], ["S", "4e", 0, 0, 0.1049], ["S", "4e", 0, 0, 0.3027]], "relaxed_in": "r²SCAN", "starting_structure": "a calculated one from the Alexandria database"}, "ground_state": {"method": "r²SCAN", "program": "dft", "energy_above_hull_meV_per_atom": 44, "band_gap_eV": 0.0, "band_gap_with_spin_orbit_eV": 0.0, "magnetic_order": "none"}, "notes_on_the_results": {"notes": ["When HSE06 is made self-consistent with spin–orbit coupling, there is still no gap."]}, "run_times": {"this_property": ["HSE06 single point with band energies (10 atoms, 81 k-points, bands at 9 k-points): 25 s on 16 vCPUs (AMD EPYC).", "HSE06 single point (10 atoms, 81 k-points): 18 s on 16 vCPUs (AMD EPYC).", "r²SCAN+SOC single point with band energies (10 atoms, 144 k-points, with a search for the band edges over many further k-points): 21 s on 16 vCPUs (AMD EPYC).", "HSE06+SOC single point with band energies (10 atoms, 81 k-points, bands at 3 k-points): 1.9 min on 32 vCPUs (AMD EPYC).", "Together these used 78 vCPU-minutes."]}}